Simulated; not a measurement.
{"reaction": "CoCp(CO)(SMe2) → CoCp(CO) + Me2S", "what": "Loss of SMe2 from carbonyl(cyclopentadienyl)(dimethyl sulfide)cobalt as a neutral molecule, in the gas", "ligands": {"Cp": "cyclopentadienyl", "CO": "carbonyl", "SMe2": "dimethyl sulfide"}, "about": "Each species is calculated as one uncharged molecule in vacuum, in its lowest form found, whatever its form in a real solid, liquid or vapour. Molecules are chosen to fill series, and some have never been made.", "series": ["Loss of SMe2 from MCp(CO)(SMe2) as a neutral molecule, in the gas", "Loss of L from CoCp(CO)L as a neutral molecule, in the gas"], "method": {"program": "The DFT code, in Gaussian basis sets, with all electrons and scalar relativity (X2C).", "structures": "Shapes, conformers and spins were searched with the learned potential OrbMol-v2. The lowest few of each spin were then relaxed in PBE0-D3(BJ), which also gave the harmonic vibrations. That used x2c-TZVPPall on C and H, and the energies' basis on other atoms.", "energies": "Single points on those structures, each with a search for lower electronic states, in x2c-TZVPPall (quadruple zeta from K on) with added diffuse functions, and with no counterpoise correction. Open shells are unrestricted, and so is a singlet where that lowers it. Each species has the spin that is lowest in ωB97M-V, which is the main method. ωB97M(2) is a double hybrid. Its second-order term can fail badly for a partly filled d shell, above all in the first row.", "CCSD(T)": "On restricted Hartree–Fock orbitals, in x2c-TZVPPall, plus MP2's change on going to x2c-QZVPPall with added diffuse functions. Hf to Hg instead have cc-pwCVTZ-PP and cc-pwCVQZ-PP, with core potentials. The valence is correlated, with any shells just under it, and the rest is frozen. It isn't extrapolated to a complete basis.", "thermal_terms": "An ideal gas at 1 bar, of rigid rotors with PBE0-D3(BJ)'s unscaled harmonic vibrations. The entropy of modes under about 100 cm⁻¹ is damped by Grimme's formula. Only one conformer counts, so entropies and free energies of floppy molecules are rough. All the methods share these terms, and the spin–orbit shift.", "charges_and_bond_orders": "Intrinsic charges and spin populations come from the DFT code's own form of intrinsic atomic orbitals, and bond orders are Wiberg–Mayer indices in similar orbitals.", "spin_orbit_coupling": "Only degenerate radicals' first-order lowering is counted, from their PBE0 orbitals, or for a free atom from the DFT code's built-in PBE atom."}, "check_against_measurements": "On 25 measured binding enthalpies of neutral ligands (mostly CO on transition metals, and amines and ethers on group 13), ωB97M-V is off by a mean of 13 kJ/mol (12%), and misses the marks that were set beforehand. Its changes between like molecules are 52% off, and 23 of the 27 clear ones have the right sign. The other methods' mean errors are PBE0-D3(BJ) 14% (a miss), r²SCAN-D4 17% (a miss), ωB97M(2) 27% (a miss), CCSD(T) 9.9% on 18. CCSD(T)'s leaves out 2 cases with a free Cu atom or opposed spins, withheld by a rule made after this check showed that such values can be far off.", "check_of_the_search": "Of 139 random reactions that were searched again, with 2.5 times the effort and other random starts, 0 of 263 species and 2 of 32 saddles came out over 4 kJ/mol lower. The largest fall in a barrier was 41 kJ/mol (13%). The reaction enthalpies moved by a mean of 0.1 kJ/mol (0.04%). That leaves out 1 whose repeat hadn't ended.", "doubts": ["Some of these results are doubtful; see the notes after them."], "products_less_reactants": {"enthalpy_at_298_K_kJ_per_mol": {"ωB97M-V": 59.9, "PBE0-D3(BJ)": 65.2, "r²SCAN-D4": 109.5, "ωB97M(2)": 227.6, "CCSD(T)": 119.9}, "agreement": "The 5 values agree on its sign. They span 168 kJ/mol, or 280% of ωB97M-V's.", "its_parts_kJ_per_mol": {"ωB97M-V electronic energy": 68.1, "spin–orbit shift": 0.0, "PBE0-D3(BJ) zero-point energy": -9.5, "heating to 298 K": 1.3}, "PBE0-D3(BJ)_entropy_at_298_K_J_per_mol_K": 191, "ωB97M-V_Gibbs_energy_at_1_bar_kJ_per_mol": {"298 K": 3, "500 K": -37, "700 K": -76}, "D3(BJ)_dispersion's_part_of_PBE0's_value_kJ_per_mol": 20.2}, "the_broken_bond_in_PBE0-D3(BJ)": {"ligand": "SMe2", "distances_Å": {"Co–S": 2.14}, "bond_order": 0.52, "relaxed_force_constant_N_per_m": 166, "ligand's_intrinsic_charge_e": 0.24, "ligand's_Bader_charge_e": 0.12, "electronic_energy_to_part_the_unrelaxed_fragments_kJ_per_mol": 97, "their_relaxation_afterwards_kJ_per_mol": {"the rest": -23, "the ligand": -1}}, "ceilings_on_the_rate": {"method": "A rough ceiling, as no path was searched: the equilibrium constant, times the rate at which the two products would rejoin if every collision of hard spheres 5 Å across did so, and at most kT/h. A barrier to rejoining, a change of spin or the need to line up makes the real rate lower, perhaps by powers of ten. It's the forward rate alone, in the high-pressure limit, so a small molecule at a reactor's pressure can be far slower, and a surface far faster. The rates aren't checked against measurements, and an error of 10 kJ/mol changes one 8-fold at 300 °C. The methods share their entropies, whose error can be tenfold too, and isn't in the spread.", "200 °C": {"log10_of_the_rate_per_s": {"ωB97M-V": 13.0, "PBE0-D3(BJ)": 12.6, "r²SCAN-D4": 7.7, "ωB97M(2)": -5.3, "CCSD(T)": 6.6}, "spread_across_methods_in_powers_of_ten": 18.3, "at the cap that kT/h sets": ["ωB97M-V"]}, "300 °C": {"log10_of_the_rate_per_s": {"ωB97M-V": 13.1, "PBE0-D3(BJ)": 13.1, "r²SCAN-D4": 9.8, "ωB97M(2)": -0.9, "CCSD(T)": 8.9}, "spread_across_methods_in_powers_of_ten": 14.0, "at the cap that kT/h sets": ["ωB97M-V", "PBE0-D3(BJ)"]}, "400 °C": {"log10_of_the_rate_per_s": {"ωB97M-V": 13.1, "PBE0-D3(BJ)": 13.1, "r²SCAN-D4": 11.3, "ωB97M(2)": 2.1, "CCSD(T)": 10.5}, "spread_across_methods_in_powers_of_ten": 11.0, "at the cap that kT/h sets": ["ωB97M-V", "PBE0-D3(BJ)"]}}, "species": [{"species": "CoCp(CO)(SMe2)", "name": "carbonyl(cyclopentadienyl)(dimethyl sulfide)cobalt", "formula": "C8H11CoOS", "spin": "singlet", "spins_tried": ["singlet", "triplet"], "electronic_energies_of_other_low_spins_over_this_one_kJ_per_mol": {"triplet": {"ωB97M-V": 11.2, "PBE0-D3(BJ)": 14.4, "r²SCAN-D4": 55.4, "ωB97M(2)": 173.4}}, "starts_relaxed": {"by the learned potential": 66, "by DFT, until clearly higher": 5}, "in_PBE0-D3(BJ)": {"bonds_to_the_centre": [{"ligand": "Cp", "count": 1, "binds": "by 5 of its 5 possible donor atoms", "distances_Å": {"Co–C": [2.03, 2.089, 2.09, 2.091, 2.091]}, "sum_of_those_bonds'_orders": 1.12, "ligand's_intrinsic_charge_e": -0.52}, {"ligand": "CO", "count": 1, "distances_Å": {"Co–C": 1.703}, "bond_order": 1.12, "relaxed_force_constant_N_per_m": 374, "ligand's_intrinsic_charge_e": -0.26}, {"ligand": "SMe2", "count": 1, "distances_Å": {"Co–S": 2.14}, "bond_order": 0.52, "relaxed_force_constant_N_per_m": 166, "ligand's_intrinsic_charge_e": 0.24}], "angles_degrees": {"C–Co–Cp": [137], "C–Co–S": [94], "Cp–Co–S": [129]}, "centre's_charge_e": {"intrinsic": 0.53, "Bader": 0.53}, "dipole_moment_D": 2.76, "highest_filled_level_eV": -5.1, "orbital_gap_eV": 4.64, "zero_point_energy_kJ_per_mol": 449.8, "entropy_at_298_K_J_per_mol_K": 458, "strongest_harmonic_infrared_bands_[cm⁻¹,km/mol]": [[600, 37], [818, 65], [1043, 44], [2041, 895], [3056, 41]], "atoms_Å": "Co 0.000 0.000 0.000; C 0.010 -1.945 -0.762; C 1.087 -1.782 0.126; C 0.562 -1.434 1.414; C -0.840 -1.383 1.323; C -1.182 -1.650 -0.036; H 0.070 -2.211 -1.805; H 2.133 -1.892 -0.113; H 1.151 -1.241 2.297; H -1.528 -1.152 2.119; H -2.183 -1.663 -0.440; C -1.020 1.149 -0.733; O -1.680 1.956 -1.226; C 1.026 2.849 1.166; S 1.604 1.386 0.290; C 2.044 2.180 -1.265; H 0.694 2.519 2.148; H 0.190 3.306 0.637; H 1.846 3.560 1.273; H 2.401 1.396 -1.930; H 1.172 2.660 -1.709; H 2.837 2.909 -1.094"}}, {"species": "CoCp(CO)", "name": "carbonyl(cyclopentadienyl)cobalt", "formula": "C6H5CoO", "spin": "triplet", "⟨S²⟩_in_ωB97M-V": 2.032, "spins_tried": ["singlet", "triplet"], "electronic_energies_of_other_low_spins_over_this_one_kJ_per_mol": {"broken-symmetry singlet (a mixture of spins, with ⟨S²⟩ = 0.99 in ωB97M-V)": {"ωB97M-V": 54.7, "PBE0-D3(BJ)": 51.3, "r²SCAN-D4": 46.6, "ωB97M(2)": 26.5}}, "starts_relaxed": {"by the learned potential": 46, "by DFT, until clearly higher": 2}, "in_PBE0-D3(BJ)": {"bonds_to_the_centre": [{"ligand": "Cp", "count": 1, "binds": "by 5 of its 5 possible donor atoms", "distances_Å": {"Co–C": [2.099, 2.143, 2.143, 2.21, 2.21]}, "sum_of_those_bonds'_orders": 0.86, "ligand's_intrinsic_charge_e": -0.66}, {"ligand": "CO", "count": 1, "distances_Å": {"Co–C": 1.77}, "bond_order": 0.97, "relaxed_force_constant_N_per_m": 302, "ligand's_intrinsic_charge_e": -0.18}], "angles_degrees": {"C–Co–Cp": [139]}, "centre's_charge_e": {"intrinsic": 0.84, "Bader": 0.7}, "centre's_intrinsic_spin_population": 1.93, "dipole_moment_D": 1.11, "highest_filled_level_eV": -6.14, "orbital_gap_eV": 4.41, "zero_point_energy_kJ_per_mol": 241.5, "entropy_at_298_K_J_per_mol_K": 366, "strongest_harmonic_infrared_bands_[cm⁻¹,km/mol]": [[529, 24], [806, 78], [815, 26], [1028, 41], [2118, 1135]], "atoms_Å": "Co 0.000 0.000 0.000; C -2.056 0.420 0.051; C -1.774 -0.519 1.085; C -1.314 -1.710 0.483; C -1.310 -1.521 -0.924; C -1.768 -0.213 -1.192; H -2.470 1.408 0.183; H -1.896 -0.351 2.144; H -1.008 -2.604 1.003; H -1.001 -2.246 -1.661; H -1.885 0.229 -2.170; C 1.683 -0.542 -0.069; O 2.734 -0.984 -0.126"}}, {"species": "Me2S", "name": "dimethyl sulfide", "formula": "C2H6S", "smiles": "CSC", "spin": "singlet"}], "notes_on_the_results": {"doubts": ["ωB97M-V's reaction energy is 60 kJ/mol below CCSD(T)'s 128 (both electronic), so the main value is unsure.", "The reaction energy by ωB97M(2) lies 118 kJ/mol outside the range of ωB97M-V, PBE0-D3(BJ) and r²SCAN-D4. Either side may be wrong, as where one determinant describes a species badly.", "In ωB97M-V the triplet of CoCp(CO)(SMe2) is only 11 kJ/mol higher, which is too little to be sure of its spin.", "CCSD(T) is unsure for CoCp(CO)(SMe2), whose T1 diagnostic is 0.042.", "CCSD(T) is unsure for CoCp(CO), whose T1 diagnostic is 0.040."]}, "run_times": ["search over shapes, conformers and spins, with the learned potential OrbMol-v2, 3 runs (9 to 22 atoms): 14 to 378 s each on 4 vCPUs (AMD EPYC).", "PBE0-D3(BJ) relaxations and vibrations, in the DFT code, 2 runs (13 to 22 atoms): 352 to 4,051 s each on 8 vCPUs (AMD EPYC).", "single points in four functionals, with PBE0's charges and bond orders, in the DFT code, 4 runs (13 to 22 atoms): 175 to 1,445 s each on 8 vCPUs (AMD EPYC).", "PBE0-D3(BJ) relaxations and vibrations, in the DFT code (9 atoms): 12 s on 4 vCPUs (AMD EPYC).", "single points in four functionals, with PBE0's charges and bond orders, in the DFT code (9 atoms): 29 s on 4 vCPUs (AMD EPYC).", "CCSD(T) in a triple-zeta basis, and MP2 in a quadruple-zeta one, in the DFT code (22 atoms): 42 s on one H200.", "CCSD(T) in a triple-zeta basis, and MP2 in a quadruple-zeta one, in the DFT code, in which at least one calculation stopped for want of memory (13 atoms): 316 s on 16 vCPUs (AMD EPYC).", "CCSD(T) in a triple-zeta basis, and MP2 in a quadruple-zeta one, in the DFT code (13 atoms): 749 s on 32 vCPUs (AMD EPYC).", "CCSD(T) in a triple-zeta basis, and MP2 in a quadruple-zeta one, in the DFT code (9 atoms): 10 s on 8 vCPUs (AMD EPYC).", "PBE0-D3(BJ) single points of the two unrelaxed fragments, in the DFT code (13 atoms): 20 s on 8 vCPUs (AMD EPYC)."]}